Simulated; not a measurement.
{"formula": "BeTe", "space_group": "P6_3mc", "property": "point defect", "of": {"defect": "Ga on Be's site"}, "method": {"name": "DD-RSH-CAM supercell at one k-point, with the atoms held where r²SCAN left them after a search in PBEsol, and corrected for its size", "program": "VASP 6.6.1, with our DFT code for the band gap and the permittivities, and pydefect 0.10.1 for the correction", "known_error": "Seventeen donors' levels were 0.19 eV from measured ones on average, but the six deeper than 0.1 eV were 0.4 off and the worst 1.7."}, "notes": ["Charges from +1 to −1 were calculated, in a supercell of 48 atoms whose images lie 10.3 Å apart. There, at one mean-value k-point, away from Γ, VASP relaxed twelve defect structures with PBEsol, and then, with r²SCAN, the best at each charge that the defect held. A relaxation stops, often at its first step in the second functional, once it is predicted to gain under 4 meV more in the first or 8 meV in the second, and that gain is counted. One that runs out of steps may have up to 50 meV left. The size correction (after Kumagai and Oba) uses a static permittivity of 7.9 to 8.3 by axis.", "Only the nearest neighbours are listed, so longer bonds may be left out.", "The remaining notes are on the crystal's structure and ground state.", "The gap in r²SCAN is typically 20 to 30% too narrow, by our tests.", "With spin–orbit coupling a gap in r²SCAN is usually too narrow, so it needn't be nearer the real one than the gap without."], "structure": {"cell": {"a": 3.987, "c": 6.582}, "sites": [["Be", "2b", "1/3", "2/3", 0], ["Te", "2b", "1/3", "2/3", 0.3736]], "relaxed_in": "r²SCAN", "starting_structure": "a calculated one from the Materials Project"}, "values": {"host_band_gap_eV": 3.15, "stable_charges": [1, -1], "further_charges_may_be_stable": true, "transition_levels": [{"charges": "+1/-1", "above_valence_band_eV": 2.08, "below_conduction_band_eV": 1.07}]}, "ground_state": {"method": "r²SCAN", "program": "our DFT code", "energy_above_hull_meV_per_atom": 6, "magnetic_order": "none"}, "notes_on_the_results": {"notes": ["VASP then ran DD-RSH-CAM on three of the defect's structures and on the perfect cell, with the atoms held. Those are the states that were stable in r²SCAN or might become so, and the hybrid hasn't tested any other charge. The valence-band top is the perfect cell's highest level, moved by r²SCAN's step from its k-point to the true top, and the gap of 3.2 eV is DD-RSH-CAM's by our DFT code. These values leave out spin–orbit coupling, which narrows the ground state's gap by 0.29 eV. DD-RSH-CAM's share of exact exchange falls from 100% at short range to 15% at long range, which is the inverse of the crystal's electronic permittivity, and is half way between at 0.4 Å.", "As the Fermi level rises through the gap, the defect's charge goes from +1 to −1. (+1/−1) lies 2.08 eV above the valence-band top and 1.07 eV below the conduction-band bottom. It takes more than one electron at once, but there the charge 0 lies 0.04 eV higher, so near that a negative U isn't shown.", "Counting from the valence-band top, the study from r²SCAN's energies, in HSE06's gap of 2.9 eV, has (+1/0) at 1.94 eV; (0/−1) at 1.94 eV. That puts (+1/0) 0.98 eV and (0/−1) 0.98 eV below HSE06's conduction-band bottom.", "At a charge of +1, it has 4 Te at 2.58 Å, where Be had 4 Te at 2.45 Å. At a charge of −1, it has 2 Be at 2.68 to 2.75 Å and 6 Te at 2.72 to 3.23 Å, where Be had 4 Te at 2.45 Å (of which 1 Te is now 4.27 Å away), and lies 1.9 Å off the site.", "The remaining notes are on the crystal's structure and ground state.", "The crystal lies 6 meV per atom above another structure of this formula, one from the Materials Project in space group F-43m."]}, "run_times": {"this_property": ["Our DFT code, r²SCAN DFPT permittivity and Born charges with their ground state (4 atoms, 144 k-points, 600-point k-mesh for the density and further k-points of its own for the field's response): 29 s on 4 vCPUs (AMD EPYC).", "Our DFT code, RPA@r²SCAN dielectric matrix at one q-point with its ground state (4 atoms, 2×2×2 k-mesh, 813 empty bands, 150 eV screening cutoff): 6 s on 4 vCPUs (AMD EPYC).", "Our DFT code, DD-RSH-CAM single point (4 atoms, 144 k-points): 14 s on 16 vCPUs (AMD EPYC).", "Our DFT code, r²SCAN single point (4 atoms, 144 k-points): 3 s on 4 vCPUs (AMD EPYC).", "Our DFT code, HSE06 single point (4 atoms, 144 k-points): 9 s on 16 vCPUs (AMD EPYC).", "Our DFT code, r²SCAN single point with band energies (4 atoms, 320 k-points, bands at 4 k-points): 8 s on 4 vCPUs (AMD EPYC).", "Our DFT code, r²SCAN DFPT Γ-point phonons, permittivity and Born charges with their ground state (4 atoms, 144 k-points, 600-point k-mesh for the density and further k-points of its own for the field's response): 31 s on 4 vCPUs (AMD EPYC).", "pydefect, finite-size charge corrections, 13 runs: 2 to 3 s each on 4 vCPUs (AMD EPYC), summing to 30 s.", "Its runs, timed or not, include those on the perfect crystal, and the semilocal search for the defect's structures."]}}